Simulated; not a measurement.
{"property": "capture of carriers at a defect's level", "host": "hexagonal La₂O₃", "formula": "La2O3", "space_group": "P-3m1", "defect": "Ge on a site of La", "symbol": "Ge_La", "level": "(-2/-3)", "series": ["Capture at the levels of Ge_La in hexagonal La₂O₃", "Capture at the (-2/-3) level of Ge_La in hexagonal La₂O₃, alone and with a neighbouring defect", "Capture at the (-2/-3) level of defects on a site of La in hexagonal La₂O₃", "Capture at the (-2/-3) level of Ge on a cation's site, in several hosts"], "method": "Every value is calculated by DFT, and not measured, in our plane-wave PAW DFT code. Each is under its method's name: the screened hybrid HSE06; DD-r²SCAN, which is r²SCAN with a share of 1/ε∞ = 0.225 of unscreened exact exchange; the middle-range hybrid HISS; or plain r²SCAN, whose gap is too narrow. The cell has 120 sites, on r²SCAN's lattice, with one mean-value k-point and smooth cutoffs centred on 510 eV (HSE06 and HISS) and 540 eV (DD-r²SCAN and r²SCAN). Each charge's start came from a search of many sites, shapes and spins in r²SCAN and HSE06, on an earlier build. HSE06 relaxed those starts. To find two states that a downhill path joins, one charge's structure is then given the other charge and relaxed. Each method relaxed both states at those spins, and followed each along the line through the minima, with closed shells kept unpolarised. Lower electronic states were searched for at both minima's structures, and not at the other points. The points take a looser SCF tolerance than the default, which moved a test's energy by under 0.2 meV. Where the carrier leaves its orbital on the defect, the difference of the two curves is extended as a straight line. Levels have Kumagai and Oba's correction (Phys. Rev. B 89, 195205), and count from that method's own band edges. The ions beyond the cell are added, as a second vibration that a point charge displaces, to the relaxation energies, Huang–Rhys factors, light, barriers and cross-sections. Cross-sections follow Alkauskas, Yan and Van de Walle (Phys. Rev. B 90, 075202), on each method's anharmonic curves. All take HSE06's electron–phonon coupling with the bands within 26 meV of the edge, uncorrected for the cell's charge, and a point charge's Sommerfeld factor at HSE06's harmonic mean mass. That analysis is by our own code. There is no spin–orbit coupling, dispersion term, vibrational entropy or narrowing of the gap by vibrations.", "lab_check": {"result": "This kind missed most of the marks that were set before it was compared with measurements. Only its levels passed. The figures are HSE06's, mostly for Si, Ge and GaN, and no gate oxide or silicon nitride was checked.", "levels": "Passed in HSE06 and DD-r²SCAN, and missed in the other two. 55 of 57 were found, and missed by 0.13 eV on average (10% of the gap), and by up to 0.67. DD-r²SCAN's missed by 0.13, HISS's by 0.18 and r²SCAN's by 0.28. Differences within a host missed by 0.14 eV, which is 90% of their mean size, though those over 0.2 eV had the right sign in 93% of pairs. The only three in oxides (Ga₂O₃ and ZnO) were all about 0.4 eV too shallow (34 to 71% of their depth). HSE06's gaps of GaN and AlN are 8% too narrow, and the other hybrids' 5 to 16% too wide. Oxides' gaps may be further off.", "relaxation_energies": "Missed. 20 were too large by 0.17 eV on average (53% of the measured mean), as an offset and not a factor, and the other hybrids' were larger still. In GaN about 0.07 eV of that comes from how the measured ones are defined. Changes within a host were good to 28%, and those over 0.1 eV had the right sign in 96% of pairs. Ten phonon energies were 37% too low, largely as they leave out the ions beyond the cell.", "light": "Missed. All 16 energies were too low, by 0.45 eV on average (17%; DD-r²SCAN's missed by 12% and HISS's by 11%) and by up to 1.3 in ZnO, though changes over 0.2 eV within a host all had the right sign. Ten widths in GaN were within 11% on average, but their order was unreliable.", "cross_sections": "Missed badly. 30 of 44 got a value. The 16 that release under three times their relaxation energy were off by a median factor of 10, and by up to 10⁵. The other 14 were off by a median factor of about 6,000, and by up to 10¹⁰ or more, nearly all too low, as were all 7 at attractive centres.", "barriers": "Missed. The cross-sections' own had a value for only 11, which missed by 0.02 eV on average, or as much as their size. Of the 16 classical barriers on the curves, 8 were under 0.1 eV, and the rest were 0.12 to 2.3 eV. So a high barrier or a small cross-section here doesn't show that the real capture is slow."}, "known_error": "A random sample, of 69 levels of 25 defects, was repeated in HSE06 in a cell about twice as large, at one k-point. In gaps over 2 eV the levels moved by 0.3% of the gap on average, the relaxation energies by 1.5% of their mean and the barriers by 5% of theirs. In narrower gaps those were 1.3%, 7% and 27%, the last mostly in a few cases. Cross-sections typically moved under twofold, but at worst by over 10⁵ (in Ge). By the later, fuller set of those repeats, about one in nine distances between the minima, and one in seven Huang–Rhys factors, moved by 10% or more. Searching 26 crossings in all coordinates changed their barriers by about 20% of their mean, and lowered 5 by over 0.1 eV. In a small cell, VASP's HSE06 repeated 172 sums of the two relaxation energies to 0.3% of their mean in the wider gaps, and to 0.5% in the narrower. In one more it ended in another electronic state, and was 55% higher. A barrier that rests on an extended curve is rough. Searching 61 defects again, with three times the random moves, found a lower state at 7 of their 183 stable charges (4%).", "definitions": "Q is the mass-weighted distance along the straight line from the higher charge's minimum (x = 0) to the lower's (x = 1). A charge's relaxation energy is its energy at the other's structure above its own minimum. Its phonon energy is from the cell's curvature along Q about that minimum, and its Huang–Rhys factor counts the phonons in its relaxation. A barrier on the curves is the least classical energy at which the two states meet, with the carrier at its band's edge. Tunnelling or a crossing off the line can make a real activation energy far lower, and a repulsive centre's field adds to it. Marcus's is (released − λ)²/4λ, for the mean relaxation energy λ, where the two are within twofold. A capture is inverted if it releases more than the final charge's relaxation energy. Light's energies are vertical ones, between the level and that band's edge. They're given where they lie in the gap and both charges keep the carrier on the defect, and don't show that it glows. A width is at half height, for a Gaussian. It takes one vibration along the line for all those in the cell, and so is narrower than they would give wherever soft and stiff ones both take part. A cross-section is for direct capture by many phonons alone, into one final structure, and is the coefficient over √(3kT/m), with the density-of-states mass. It leaves out capture through excited or hydrogen-like states, other vibrations, Auger capture and light, so a real one can be far larger. The carrier is taken to be in its band, though many oxides trap holes by themselves. A host's atom between the sites, with an empty site beside it, has sometimes just swung aside by about 1 Å, with its bonds whole. A small v is a vacancy.", "notes_with_values_in_HSE06_unless_they_name_another_method": ["In this host HSE06 traps a hole with no defect, about 0.29 eV from its band's edge. So a defect binds one only by as much as its level is deeper than that.", "Some of these results are doubtful; see the notes after them."], "band_gap_eV": {"HSE06": 5.24, "DD-r²SCAN": 6.03, "HISS": 5.89, "r²SCAN": 4.23}, "level_above_valence_band_eV": {"HSE06": 4.17, "DD-r²SCAN": 4.71, "HISS": 4.8, "r²SCAN": 3.47}, "distance_between_the_minima_u½Å": {"HSE06": 3.64, "DD-r²SCAN": 3.61, "HISS": 3.62, "r²SCAN": 3.64}, "longest_move_of_an_atom_Å": {"HSE06": 0.19, "DD-r²SCAN": 0.2, "HISS": 0.19, "r²SCAN": 0.21}, "part_of_each_relaxation_energy_from_ions_beyond_the_cell_eV": 0.31, "states": [{"charge": -2, "net_spin_μB": 1, "structure_in_HSE06": "One Ge lies 0.88 Å from a 7-fold site of La, with 2 O at 1.93 to 1.98 Å and 1 La at 3.25 Å. Of the host's other atoms, these have drawn together: O–La from 3.68 to 2.60 Å.", "relaxation_energy_eV": {"HSE06": 0.9, "DD-r²SCAN": 0.91, "HISS": 0.95, "r²SCAN": 0.84}, "phonon_energy_meV": {"HSE06": 19, "DD-r²SCAN": 19, "HISS": 20, "r²SCAN": 18}, "Huang_Rhys_factor": {"HSE06": 36.0, "DD-r²SCAN": 36.0, "HISS": 37.0, "r²SCAN": 34.0}}, {"charge": -3, "net_spin_μB": 0, "structure_in_HSE06": "One Ge lies between the sites, with 2 O at 2.00 to 2.07 Å and 2 La at 3.13 to 3.23 Å. A 7-fold site of La is empty, 1.05 Å from the Ge. Of the host's other atoms, these have drawn together: O–La from 3.68 to 2.58 Å.", "relaxation_energy_eV": {"HSE06": 0.95, "DD-r²SCAN": 0.97, "HISS": 1.0, "r²SCAN": 0.88}, "phonon_energy_meV": {"HSE06": 21, "DD-r²SCAN": 21, "HISS": 22, "r²SCAN": 20}, "Huang_Rhys_factor": {"HSE06": 35.0, "DD-r²SCAN": 36.0, "HISS": 36.0, "r²SCAN": 33.0}}], "electron_capture": {"reaction": "Ge_La(-2) + e⁻ → Ge_La(-3)", "centre": "repulsive", "energy_released_eV": {"HSE06": 1.07, "DD-r²SCAN": 1.32, "HISS": 1.09, "r²SCAN": 0.76}, "barrier_on_the_curves_eV": {"HSE06": 0.0, "DD-r²SCAN": 0.03, "HISS": 0.0, "r²SCAN": 0.0}, "Marcus's_barrier_eV": {"HSE06": 0.01, "DD-r²SCAN": 0.04, "HISS": 0.0, "r²SCAN": 0.0}, "emitted_light_eV": {"HSE06": 0.12, "DD-r²SCAN": 0.35, "HISS": 0.09}, "absorbed_light_that_frees_the_carrier_eV": {"HSE06": 1.97, "DD-r²SCAN": 2.24, "HISS": 2.04, "r²SCAN": 1.6}, "direct_multiphonon_cross_section_at_300_K_cm²": {"HSE06": 6.5e-18, "DD-r²SCAN": 3e-18, "HISS": 6.3e-18, "r²SCAN": 5.6e-18}, "its_range_among_the_hybrids_in_decades": 0.3, "in_HSE06": {"coupling_eV_per_u½Å": 0.0069, "coupling_taken_at": "Ge_La(-3)", "Sommerfeld_factor_at_300_K": 0.0037, "coefficient_at_300_K_cm³_per_s": 7.4e-11, "cross_section_cm²": {"150 K": 1.3e-18, "450 K": 1.2e-17}, "its_activation_energy_near_300_K_eV": 0.05}}, "hole_capture": {"reaction": "Ge_La(-3) + h⁺ → Ge_La(-2)", "centre": "attractive", "energy_released_eV": {"HSE06": 4.17, "DD-r²SCAN": 4.71, "HISS": 4.8, "r²SCAN": 3.47}, "barrier_on_the_curves_eV": {"HSE06": "over 2.5", "DD-r²SCAN": "over 2.5", "HISS": "over 2.5", "r²SCAN": "over 2.5"}, "Marcus's_barrier_eV": {"HSE06": "over 2.5", "DD-r²SCAN": "over 2.5", "HISS": "over 2.5", "r²SCAN": 1.98}, "emitted_light_eV": {"HSE06": 3.27, "DD-r²SCAN": 3.8, "HISS": 3.85, "r²SCAN": 2.62}, "its_width_at_0_K_eV": {"HSE06": 0.41, "DD-r²SCAN": 0.41, "HISS": 0.42, "r²SCAN": 0.4}, "absorbed_light_that_frees_the_carrier_eV": {"HSE06": 5.12, "DD-r²SCAN": 5.68, "HISS": 5.8}, "doubts_on_the_cross_section": "In HSE06 the capture releases over three times its relaxation energy, where one vibration gives far too little, and other routes usually take over. An attractive centre often captures much faster through its hydrogen-like states.", "direct_multiphonon_cross_section_at_300_K_cm²": {"HSE06": "under 1e-24", "DD-r²SCAN": "under 1e-24", "HISS": "under 1e-24", "r²SCAN": "under 1e-24"}, "in_HSE06": {"coupling_eV_per_u½Å": 0.0079, "coupling_taken_at": "Ge_La(-2)", "Sommerfeld_factor_at_300_K": 25.0}}, "agreement_between_methods": {"the_level_lies": {"in the gap's upper half": "HSE06, DD-r²SCAN, HISS and r²SCAN"}, "the_lower_barrier_on_the_curves_is": {"the electron's": "HSE06, DD-r²SCAN, HISS and r²SCAN"}, "the_electron's_capture_is": {"inverted": "HSE06, DD-r²SCAN and HISS", "not inverted": "r²SCAN"}, "the_hole's_capture_is": {"inverted": "HSE06, DD-r²SCAN, HISS and r²SCAN"}, "range_of_λ_among_the_hybrids_as_percent_of_its_mean": 5}, "atoms_in_HSE06": {"orbital_that_takes_the_carrier": "By Löwdin's projections at x = 0.5 and one k-point, which can make like atoms differ, it has 46% on Ge1 (mostly p), 7% on La4 (mostly d), 7% on La5 (mostly d), 6% on La2 (mostly d) and 5% on La1 (mostly d), and 2% on the half of the atoms that is furthest from the defect.", "bonds_and_near_distances_that_change_most_Å_from_-2_to_-3": ["O1–La3 3.475 → 3.249", "O2–La6 2.833 → 2.650", "La2–Ge1 3.388 → 3.232", "La1–O7 2.882 → 3.032", "O8–La4 3.063 → 3.194", "La1–Ge1 3.247 → 3.130"], "columns": "atom | place at x = 0, in Å from the defect's middle | move to x = 1, in Å | moments at x = 0 and 1, in μB | Bader charges likewise", "nearest_atoms": ["Ge1 | 0.00 0.00 0.00 | -0.04 -0.17 0.09 | 0.41 0.00 | 0.72 0.24", "O1 | 1.84 -0.33 0.49 | 0.09 -0.03 -0.15 | 0.06 0.00 | -1.41 -1.41", "O2 | -0.11 -1.49 -1.30 | -0.03 -0.15 -0.06 | 0.05 0.00 | -1.43 -1.43", "O3 | -2.53 -0.49 0.67 | -0.08 -0.04 -0.04 | 0.04 0.00 | -1.38 -1.38", "La1 | 1.80 -2.70 0.00 | -0.05 -0.03 0.02 | 0.04 0.00 | 2.11 2.06", "O4 | -0.17 3.25 0.78 | 0.00 0.03 0.02 | 0.00 0.00 | -1.38 -1.38", "La2 | -2.12 -2.64 0.05 | 0.04 -0.03 0.02 | 0.06 0.00 | 2.10 2.06", "O5 | 2.11 2.14 -1.64 | -0.01 0.08 -0.01 | 0.02 0.00 | -1.45 -1.45", "O6 | -0.19 0.85 3.38 | 0.01 0.03 0.01 | 0.02 0.00 | -1.42 -1.42", "La3 | 1.84 -0.23 -2.98 | -0.03 0.01 0.08 | 0.03 0.00 | 2.13 2.13", "La4 | 1.78 -0.36 3.05 | -0.06 -0.02 -0.11 | 0.06 0.00 | 2.11 2.07", "La5 | -2.19 -0.36 2.98 | 0.06 -0.02 -0.07 | 0.07 0.00 | 2.10 2.07", "O7 | 3.85 -1.43 -1.57 | 0.10 -0.02 -0.05 | 0.00 0.00 | -1.47 -1.47", "La6 | -0.17 -3.73 -3.03 | 0.00 0.02 0.02 | 0.01 0.00 | 2.12 2.12", "O8 | 2.01 2.17 4.76 | -0.01 0.04 0.02 | 0.00 0.00 | -1.45 -1.45"]}, "curves_in_HSE06": {"columns": "x | Q in u½Å | the cell's energy in eV above its own minimum, of Ge_La(-2) | of Ge_La(-3). Brackets mark a point that the curve leaves out, as one charge's electrons are changing their state there or before it, and a dash one that wasn't obtained.", "points": ["-2.44 | -8.89 | (2.285) | –", "-1.63 | -5.94 | 1.349 | –", "-1.04 | -3.78 | 0.585 | (2.150)", "-0.49 | -1.78 | 0.135 | 1.332", "0.00 | 0.00 | 0.000 | 0.642", "0.25 | 0.91 | 0.036 | 0.370", "0.50 | 1.82 | 0.146 | 0.168", "0.75 | 2.73 | 0.331 | 0.043", "1.00 | 3.64 | 0.592 | 0.000", "1.45 | 5.30 | 1.267 | 0.147", "1.91 | 6.97 | 2.216 | 0.607", "2.38 | 8.65 | 3.462 | 1.405", "2.86 | 10.42 | 5.081 | 2.603"]}, "host_crystal": {"primitive_cell_Å": ["3.9352 0.0000 0.0000", "-1.9676 3.4080 0.0000", "0.0000 0.0000 6.1270"], "supercell_matrix": [[2, 4, 0], [2, -2, 0], [-1, -2, -2]], "nearest_image_Å": 13.6, "means_over_directions_in_r²SCAN": {"optical_permittivity": 4.45, "static_permittivity": 26.2, "mean_longitudinal_optical_phonon_meV": 64}, "masses_of_one_band_and_valley_in_HSE06": {"electron": {"density_of_states": 1.0, "harmonic_mean": 1.0}, "hole": {"density_of_states": 2.3, "harmonic_mean": 1.9}}}, "notes_on_the_results": {"notes_with_values_in_HSE06_unless_they_name_another_method": ["Ge_La(-2) is never the lowest charge (a negative U), by at least 0.30 eV: -1 and -3 are equal at 4.47 eV from the valence band's edge.", "In Ge_La(-3), Ge has left its site."]}, "run_times": ["HSE06 relaxation and search for lower electronic states in our DFT code, 3 runs (120 atoms): 22 to 27 s each on one H100.", "HSE06 in our DFT code: both charges' relaxations, the points of both curves, and the searches for lower electronic states (120 atoms): 166 s on one H100.", "HSE06 relaxation of the perfect supercell, and band edges in the primitive cell, in our DFT code (120 atoms): 19 s on one H200.", "HSE06 electron–phonon couplings with the band edges in our DFT code (120 atoms): 183 s on one H100.", "DD-r²SCAN in our DFT code: both charges' relaxations, the points of both curves, and the searches for lower electronic states (120 atoms): 216 s on one H100.", "DD-r²SCAN relaxation of the perfect supercell, and band edges in the primitive cell, in our DFT code (120 atoms): 19 s on one H200.", "HISS in our DFT code: both charges' relaxations, the points of both curves, and the searches for lower electronic states (120 atoms): 227 s on one H100.", "HISS relaxation of the perfect supercell, and band edges in the primitive cell, in our DFT code (120 atoms): 31 s on one H200.", "r²SCAN in our DFT code: both charges' relaxations, the points of both curves, and the searches for lower electronic states (120 atoms): 1,185 s on 32 vCPUs (Intel Xeon 6975P-C).", "r²SCAN relaxation of the perfect supercell, and band edges in the primitive cell, in our DFT code (120 atoms): 18 s on 32 vCPUs (AMD EPYC)."]}